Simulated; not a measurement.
{"step": "Si3H8* → SiH3SiH2SiH2* + H*", "covered_by": "iPr-amd*, 2 in the cell, or 1.3 a nm²", "abbreviations": {"iPr-amd": "N,N'-diisopropylacetamidinate, C8H17N2"}, "face": "CoSi₂(111)", "about": "Part of a network of reactions for the thermal atomic layer deposition of CoSi2 on itself. The slab was cut from the crystal at rev-vdW-DF2's lattice (a = 5.349 Å), and is 10.7 Å thick, with its lowest 50% of atoms held and Si outermost. In rev-vdW-DF2 it had the lowest surface energy of 18 endings of 9 low-index faces that aren't polar, each in its smallest cell, at chemical potentials midway between those of the film's equilibria with its two neighbouring solids. In rev-vdW-DF2's tests of this slab with Cl, CO and an adatom, a finer k-mesh than the energies' moved an energy of adsorption by up to 0.02 eV (1.6%), a wider cell (where the site was the same) by 0.01 eV (1.2%), and more held layers by 0.09 eV (7.5%), where the percentages are of those energies' mean size.", "method": "Plane-wave PAW DFT in our DFT code. rev-vdW-DF2 made the structures and vibrations, from starts that learned potentials proposed, and r²SCAN+rVV10, optB88-vdW and RPBE are single points on those structures. optB88-vdW is close kin to rev-vdW-DF2, so their agreement shows little. RPBE has no dispersion, so it binds large fragments too weakly, to the slab and to each other. A star marks what is adsorbed. Energies are electronic, with no zero-point energy unless they say so. PET-MAD ran with D3 dispersion. The slab is Co48Si96, with its lowest 72 atoms held, in a cell of 1.49 nm² by 32.5 Å, with a dipole correction. Its k-mesh is 2×2 shifted for structures and 3×3 shifted for energies, which are extrapolated from a Gaussian smearing of 0.2 eV. Each energy had a search for lower electronic states. rev-vdW-DF2's also tested for a magnet, and the other methods have spin only where it found one. In a bond or a structure the slab's atoms are marked (s) and the layer's (l), and z is from the slab's highest atom under the layer alone. Atoms count as bonded within 1.22 times the sum of their covalent radii plus 0.1 Å, and hollows of different stacking aren't told apart. Wavenumbers are with the slab held still, so by the reduced mass the stretch of a bond to one of its atoms is too low, by up to about half where that atom is much the lighter. The layer is held still too, so the stretch of a heavy atom's bond to one of its light atoms can be several times too low. The layer's copies are spectators, and whatever the equation names is added to them. Every structure has that same count, which stay whole on the slab but are arranged anew, and its energy is taken against the layer alone, as its own search arranged it, which needn't be the lowest way. What is added can squeeze the spectators into the rest of a small cell, which can cost more than on a wide face at this coverage. Only a metal atom that is added, bare or in a complex, may bond to spectators, and not if one of its ligands is their like. Any other bond to one counts as another species, and so as another step. Whether such a layer would form, or last at a process's temperature, isn't tested here. Each reactant and product is at its lowest found, in a cell of its own with the whole layer. But Si3H8* was sought by landing the free molecule, so a lower form may lie behind a barrier. A path may pass through such a form, and the values still count from the given one.", "the_layer_alone_in_rev-vdW-DF2": {"copies_by_their_bonds": {"N to 1 Co; N to 1 Si": 2}}, "search": "The learned potential PET-MAD began 18 scans and 40 guesses with the bonds half made, tried tops in 112 further arrangements of the spectators, and refined the lowest. DFT tried 3 of its lowest paths, and a lower one may exist. Moves between sites, of the spectators too, are taken to be faster than the step.", "known_errors": ["Against 15 barriers of small molecules on Ru, Rh, Ir and NiAl, derived from measurements (three are those of functionals that match molecular beams, one of them RPBE), the mean absolute error was 0.41 eV (46% of the mean size) in rev-vdW-DF2, 0.50 (55%) in r²SCAN+rVV10, 0.35 (39%) in optB88-vdW and 0.16 (18%) in RPBE. On average rev-vdW-DF2 put the 7 from the gas 0.56 eV (77%) too low, the 5 splittings on the surface 0.29 eV (31%) too low and the 3 recombinations 0.28 eV (22%) too high. In rev-vdW-DF2, 29 differences between them of over 0.2 eV (0.87 on average) were 58% off, and 86% had the right sign. So rev-vdW-DF2 missed our pass mark (0.2 eV and 25%, with differences under 50% off and 85% right in sign). RPBE met it. Trends between faces are barely tested. No measured case had a halogen, a precursor or a large ligand, or was on Mo or a silicide.", "That check is of clean faces. Among spectators only two values were checked, water's binding among O on Ru and CO's barrier to burning among O on Rh (with 0.44 of a layer, against the measured 0.5), and the mean absolute error was 0.18 eV (20% of the mean size) in rev-vdW-DF2, 0.33 (37%) in r²SCAN+rVV10, 0.18 (21%) in optB88-vdW and 0.27 (30%) in RPBE. These are too few for a pass.", "A lower arrangement may exist. A fragment that is no step's reactant has seldom had such a start.", "Of 161 random states and tops on covered faces, a search twice as long from another seed found one lower by over 0.1 eV for 29 (18%), by 1.12 eV at most, and only a higher one for 25. It found one for 1 of the 2 that had none.", "In 14 random cases with no spin in the narrower cells, VASP's r²SCAN+rVV10 gave the saddles' heights over their two ends within 0.008 eV of this program's on average (1.0% of their mean size), and 0.04 eV at worst."], "outcome": "The top is a saddle that was converged on DFT's forces, with a negative curvature along its mode. DFT relaxations from its two sides gave the structures before and after it. Those could stop at 0.05 eV/Å, so either may be a shelf and no true minimum.", "top_above_the_reactants_eV": {"covered": {"rev-vdW-DF2": 0.57, "r²SCAN+rVV10": 0.37, "optB88-vdW": 0.69, "RPBE": 1.62, "range": "1.25 eV, 154% of their mean size (0.32 eV without RPBE)"}, "clean": {"rev-vdW-DF2": 0.32, "r²SCAN+rVV10": 0.22, "optB88-vdW": 0.37, "RPBE": 0.37}}, "top_above_the_free_molecule_eV": {"covered": {"rev-vdW-DF2": 0.17, "r²SCAN+rVV10": -0.02, "optB88-vdW": 0.13, "RPBE": 1.85, "range": "1.87 eV, 345% of their mean size (0.19 eV without RPBE)", "signs": "too near zero to tell"}, "clean": {"rev-vdW-DF2": -0.2, "r²SCAN+rVV10": -0.28, "optB88-vdW": -0.26, "RPBE": 0.66}}, "top_above_the_products_eV": {"covered": {"rev-vdW-DF2": 1.53, "r²SCAN+rVV10": 1.74, "optB88-vdW": 1.43, "RPBE": 1.17, "range": "0.57 eV, 39% of their mean size (0.31 eV without RPBE)"}, "clean": {"rev-vdW-DF2": 1.35, "r²SCAN+rVV10": 1.53, "optB88-vdW": 1.21, "RPBE": 1.21}}, "reaction_energy_eV": {"covered": {"rev-vdW-DF2": -0.96, "r²SCAN+rVV10": -1.37, "optB88-vdW": -0.74, "RPBE": 0.46, "range": "1.83 eV, 207% of their mean size (0.63 eV without RPBE)", "signs": "differ, but only by RPBE's"}, "clean": {"rev-vdW-DF2": -1.03, "r²SCAN+rVV10": -1.3, "optB88-vdW": -0.84, "RPBE": -0.84}}, "rise_of_the_top_from_the_clean_face_eV": {"rev-vdW-DF2": 0.37, "r²SCAN+rVV10": 0.26, "optB88-vdW": 0.39, "RPBE": 1.19, "range": "0.93 eV, 168% of their mean size (0.13 eV without RPBE)", "signs": "agree"}, "rates": {"about": "By transition-state theory, at kT/h over the highest in free energy of the top and the two sides, with no tunnelling, diffusion or count of equivalent paths. Where two fragments meet, a constant is per site, and is to be multiplied by both coverages. The adsorbate's atoms vibrate harmonically on a rigid slab, with imaginary modes and those under 50 cm⁻¹ raised to that, which understates the entropy of what is loosely bound. They leave out the layer's own vibrations and the entropy of its arrangements.", "°C": [200, 300, 400], "forward": {"rev-vdW-DF2_zero_point_change_to_the_top_eV": -0.06, "rev-vdW-DF2_prefactor_over_the_top_at_300_°C_per_s": "5.6e+11", "log10_rate_constant_per_s": {"rev-vdW-DF2": [6.3, 7.3, 7.9], "r²SCAN+rVV10": [8.4, 9.0, 9.4], "optB88-vdW": [5.0, 6.2, 7.0], "RPBE": [-4.9, -2.0, 0.0], "range": [13.3, 11.0, 9.4], "range_without_RPBE": [3.4, 2.8, 2.4]}}, "backward": {"rev-vdW-DF2_zero_point_change_to_the_top_eV": -0.03, "rev-vdW-DF2_prefactor_over_the_top_at_300_°C_per_s": "7.2e+13", "log10_rate_constant_per_s": {"rev-vdW-DF2": [-2.2, 0.7, 2.7], "r²SCAN+rVV10": [-4.5, -1.2, 1.1], "optB88-vdW": [-1.2, 1.5, 3.4], "RPBE": [1.7, 3.9, 5.4], "range": [6.2, 5.1, 4.3], "range_without_RPBE": [3.3, 2.7, 2.3]}}, "from_the_gas": {"about": "Of an ideal gas that is trapped at every collision, and then either leaves or takes this step, on 15 sites a nm². It assumes a free way to where the path begins, which may be a ready hole in the layer, so the real chance may be orders of magnitude lower.", "collisions_per_site_and_s_at_10_Pa": [8400.0, 7600.0, 7000.0], "log10_chance_per_collision_if_the_way_in_is_free": {"rev-vdW-DF2": [-6.6, -6.1, -5.8], "r²SCAN+rVV10": [-4.6, -4.5, -4.4], "optB88-vdW": [-6.2, -5.8, -5.5], "RPBE": [-24.4, -20.9, -18.3], "range": [19.8, 16.4, 13.9], "range_without_RPBE": [2.0, 1.6, 1.4]}}}, "in_rev-vdW-DF2": {"apart": {"Si3H8*": "it lies clear of the slab", "H*": "H to 1 Co and 1 Si", "SiH3SiH2SiH2*": "Si to 1 Co and 3 Si"}, "along_the_path": {"before": {"eV_against_the_top_on_the_structures_mesh": -0.49, "parting_Si8–H10_Å": 1.49, "bonded": "it lies clear of the slab"}, "top": {"eV_against_the_top_on_the_structures_mesh": 0.0, "parting_Si8–H10_Å": 1.55, "bonded": "no bond to the slab"}, "after": {"eV_against_the_top_on_the_structures_mesh": -0.77, "parting_Si8–H10_Å": 2.11, "bonded": "Si to 1 Co and 1 Si; H to 1 Co and 1 Si"}}, "at_the_top": {"bonds_to_the_slab_Å": "none, and the nearest contact is 1.98 Å", "own_bonds_Å": {"Si1–H2": 1.5, "Si1–H3": 1.5, "Si1–H4": 1.5, "Si1–Si5": 2.36, "Si5–H6": 1.5, "Si5–H7": 1.5, "Si5–Si8": 2.35, "Si8–H9": 1.49, "Si8–H10": 1.55, "Si8–H11": 1.51}, "bader_charge_e": -0.09, "bader_charges_e": {"Si1": 1.82, "Si5": 1.38, "Si8": 1.83}, "work_function_eV": {"the_layer_alone": 3.42, "with_it": 3.32}, "wavenumbers_cm-1": "132i 29 46 78 79 92 101 122 270 355 376 406 439 463 500 573 653 684 751 819 843 867 895 915 916 1578 2037 2119 2124 2131 2135 2144 2186", "to_the_nearest_spectators_Å": ["H9–H(l) 1.97", "Si8–C(l) 3.72"], "structure_Å": "Si1 0.00 0.00 5.44; H2 -1.27 -0.73 5.78; H3 0.03 1.26 6.25; H4 1.14 -0.86 5.90; Si5 0.12 0.44 3.13; H6 0.13 -0.89 2.44; H7 1.40 1.16 2.87; Si8 -1.80 1.66 2.55; H9 -2.85 0.64 2.31; H10 -1.68 2.62 1.33; H11 -2.25 2.54 3.70; H(l) -4.82 0.67 2.42; C(l) 0.78 4.29 3.11"}}, "notes": ["Some of the clean face's values are from a cell of another width.", "On the clean face, the saddle's mode hardly changes the reacting Si–H distance, so it's mainly another motion, such as a turn, a slide or an approach to the slab.", "In RPBE the reactant lies above the free molecule at this structure, so barriers and rates from that state mean little there."], "doubts": ["Some of these results are doubtful; see the notes after them."], "notes_on_the_results": {"doubts": ["SiH3SiH2SiH2* on the clean face has a pose 0.38 eV lower in rev-vdW-DF2 that counts as broken, though its Si–H distance is only 2.06 Å, so its energy depends on where a bond is taken to end.", "In rev-vdW-DF2 2 of 4 starts of SiH3SiH2SiH2* on the clean face didn't stay as they were. The lowest of those became SiH3SiHSiH2* + H*, 0.38 eV below the given state, which may be short-lived."]}, "run_times": ["a search for a fragment's layers with the learned potential PET-MAD (279 atoms): 5,493 s on 16 vCPUs (AMD EPYC).", "anneals by molecular dynamics, and relaxations with a learned potential, and not DFT (198 atoms): 154 s on one shared H100.", "relaxations with a learned potential, and not DFT (198 atoms): 2 s on one shared H100.", "rev-vdW-DF2 relaxation of a slab in our DFT code, 4 runs (198 atoms): 214 to 551 s each on 16 vCPUs (AMD EPYC).", "rev-vdW-DF2 single point on a slab in our DFT code, with a search for lower electronic states, 2 runs (198 atoms): 123 to 1,160 s each on 16 vCPUs (AMD EPYC, Intel Xeon).", "a search for a fragment's poses with the learned potential PET-MAD (155 atoms): 873 s on 16 vCPUs (AMD EPYC).", "a search for a step's saddles with the learned potential PET-MAD, 2 runs (155 to 209 atoms): 2,977 to 6,401 s each on 16 vCPUs (Intel Xeon).", "a search for a fragment's poses among spectators with the learned potential PET-MAD (209 atoms): 1,231 s on 16 vCPUs (AMD EPYC).", "rev-vdW-DF2 search for a saddle and its ends in our DFT code, with the learned potential PET-MAD choosing the steps (209 atoms): 1,908 s on 16 vCPUs (AMD EPYC).", "r²SCAN+rVV10 single point on a slab in our DFT code, with a search for lower electronic states (198 atoms): 424 s on 16 vCPUs (AMD EPYC).", "optB88-vdW single point on a slab in our DFT code, with a search for lower electronic states (198 atoms): 116 s on 16 vCPUs (AMD EPYC).", "RPBE single point on a slab in our DFT code, with a search for lower electronic states (198 atoms): 100 s on 16 vCPUs (AMD EPYC).", "rev-vdW-DF2 single point on a slab in our DFT code, with a search for lower electronic states (209 atoms): 390 s on 32 vCPUs (AMD EPYC).", "r²SCAN+rVV10 single point on a slab in our DFT code, with a search for lower electronic states (209 atoms): 232 s on 32 vCPUs (AMD EPYC).", "optB88-vdW single point on a slab in our DFT code, with a search for lower electronic states (209 atoms): 69 s on 32 vCPUs (AMD EPYC).", "RPBE single point on a slab in our DFT code, with a search for lower electronic states (209 atoms): 71 s on 32 vCPUs (Intel Xeon).", "rev-vdW-DF2 force constants of an adsorbate by finite differences in our DFT code, 2 runs (209 atoms): 920 to 931 s each on 16 vCPUs (AMD EPYC)."]}